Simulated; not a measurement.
{"formula": "BaCa(CO3)2", "space_group": "P321", "property": "point defect", "of": {"defect": "interstitial H"}, "method": {"name": "r²SCAN supercell at one k-point, searched from several starting structures in PBEsol, relaxed in VASP, given its energies by single points in our DFT code, corrected for its size, and set against HSE06's band edges", "program": "VASP 6.6.1 for the supercells' structures, with our DFT code for their energies, our DFT code for the band edges and the permittivity, and pydefect 0.10.1 for the correction", "known_error": "Hydrogen's levels were 0.07 eV from measured ones on average in eight semiconductors, though in wide gaps it came out deep where a shallow state is also seen; formation energies were 0.5 eV off for Schottky and Frenkel pairs, nearly all in halides, and a like calculation of neutral oxygen vacancies was 0.8 eV off. All those tests but the oxygen vacancies' had VASP's energies for the supercells, and not our DFT code's. The cells weren't relaxed again in our DFT code, which would usually change the energies only slightly."}, "notes": ["Charges from +1 to −1 were calculated, in a supercell of 90 atoms whose images lie 10.6 Å apart. There, at one mean-value k-point, away from Γ, VASP relaxed eleven defect structures with PBEsol, and then, with r²SCAN, the best at each charge that the defect held. A relaxation stops, often at its first step in the second functional, once it is predicted to gain under 4 meV more in the first or 8 meV in the second, and that gain is counted. One that runs out of steps may have up to 50 meV left. The size correction (after Kumagai and Oba) uses a static permittivity of 7.0 to 7.9 by axis.", "Only its likeliest places were calculated, so a lower one may have been missed. Only the nearest neighbours are listed, so longer bonds may be left out. HSE06 often makes so wide a gap too narrow, by a few tenths of an eV or, in the widest, by over 2 eV, so levels may lie further from one edge or both than is given, and one just inside the true gap may be missed. The edges' error also passes into the formation energies of charged states, and of those with a shallow or localised carrier.", "The remaining notes are on the crystal's structure and ground state.", "The gap in r²SCAN is typically 20 to 30% too narrow, by our tests."], "caution": "Some of these results are doubtful; see the notes after them.", "structure": {"cell": {"a": 8.69, "c": 6.125}, "sites": [["Ba", "3e", 0.3122, 0, 0], ["Ca", "3f", 0.6387, 0, 0.5], ["C", "2c", 0, 0, 0.2656], ["C", "2d", "1/3", "2/3", 0.1833], ["C", "2d", "1/3", "2/3", 0.6439], ["O", "6g", 0.0051, 0.8547, 0.2593], ["O", "6g", 0.1791, 0.6539, 0.1807], ["O", "6g", 0.1902, 0.5139, 0.6401]], "relaxed_in": "r²SCAN", "starting_structure": "a measured one from the Crystallography Open Database"}, "values": {"host_band_gap_eV": 6.1, "stable_charges": [1, -1], "transition_levels": [{"charges": "+1/-1", "above_valence_band_eV": 3.5, "below_conduction_band_eV": 2.6}], "formation_energy_with_fermi_level_at_valence_band_top_eV": {"+1": -1.17, "-1": 5.83}, "formation_energy_with_fermi_level_in_mid_gap_eV": 1.88, "growth_for_these_energies": {"favours_the_defect": "most", "chemical_potentials_from_elements_at_0_K_eV": {"H": -0.71}, "in_equilibrium_with": ["H₂ gas at 1000 K and 1 bar"]}}, "ground_state": {"method": "r²SCAN", "program": "our DFT code", "energy_above_hull_meV_per_atom": 0, "magnetic_order": "none"}, "notes_on_the_results": {"notes": ["Aligned by the mean electrostatic potential, HSE06's valence-band top lies 0.88 eV below r²SCAN's, and its conduction-band bottom 0.47 eV above r²SCAN's, whose gap is 4.75 eV with the supercell's settings. Unless it is said below, a deep level stays put while those edges move, so its depth changes by that edge's shift.", "The formation energies and levels are from single points in our DFT code with r²SCAN, at the same k-point, on the structures that VASP relaxed: the perfect cell's and the defect's at charges of +1, 0 and −1. The elements' energies are our DFT code's too, as the chemical potentials are. The structures, the spins and the orbitals that decide which states count are VASP's. So are r²SCAN's own gap and band edges above.", "The level (+1/−1) takes more than one electron at once (negative U), and there the charge 0 lies 1.37 eV higher.", "At a charge of +1, it has 1 O at 1.01 Å. At a charge of −1, it has 1 C at 1.09 Å.", "With the Fermi level at the valence-band top, the formation energy is 3.70 eV at a charge of 0. By these runs that charge is never stable.", "H₂ is taken as no richer than at 1000 K and 1 bar, and all else is at 0 K. Steam and hydrogen's other gaseous compounds are counted only as solids at 0 K, so in a crystal that hydrogen reduces easily the true formation energy is higher. With the Fermi level less than 1.17 eV above the valence-band top, or less than 0.27 eV below the conduction-band bottom, its energy is below zero, so it would form until it had pushed the Fermi level back.", "Another form of this crystal is 3 meV per atom lower, so this one may be unstable to a distortion that this supercell can't hold."]}, "run_times": {"this_property": ["Our DFT code, r²SCAN single point (30 atoms, 36 k-points): 22 s on 4 vCPUs (AMD EPYC).", "Our DFT code, HSE06 single point (30 atoms, 18 k-points): 71 s on 16 vCPUs (AMD EPYC).", "Our DFT code, r²SCAN single point with band energies (30 atoms, 60 k-points, bands at 4 k-points): 23 s on 4 vCPUs (AMD EPYC).", "Our DFT code, r²SCAN DFPT Γ-point phonons, permittivity and Born charges with their ground state (30 atoms, 36 k-points, further k-points of its own for the field's response): 93 s on 16 vCPUs (AMD EPYC).", "pydefect, finite-size charge corrections, 12 runs: 2 to 3 s each on 4 vCPUs (Intel Xeon), summing to 25 s.", "Our DFT code, r²SCAN single point, 4 runs (1 k-point): from 26 s (91 atoms, charged cell) to 1.7 min (91 atoms, spin-polarised) on 4 vCPUs (Intel Xeon), summing to 3.6 min.", "Its runs, timed or not, include those on the perfect crystal, and any on an element, but not those behind its hull of competing phases."]}}